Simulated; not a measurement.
{"formula": "Ba6ZnIn", "space_group": "I4/mmm", "property": "magnetic moments under pressure", "method": {"name": "r²SCAN, from cells of slightly less and more volume with the shape and atoms relaxed, at 0 K", "program": "dft", "known_error": "In our tests of r²SCAN on three strongly magnetic metals, the net moment's fall with pressure was within 12% of the measured one in two of them, but three times too small in YFe₂, and in 29 crystals whose d ln m/d ln V was 1 or more, another meta-GGA found no magnetic order in half, and typically differed by a factor of two in the rest."}, "notes": ["The remaining notes are on the crystal's structure and ground state.", "r²SCAN can give a metal moments that are too large, or that the real one lacks, and can choose the wrong order."], "caution": "Some of these results are doubtful; see the notes after them.", "values": {"log_moment_slope_with_log_volume": 2.05, "hydrostatic_bulk_modulus_GPa": 12.0}, "structure": {"cell": {"a": 6.044, "c": 22.5}, "sites": [["Ba", "4e", 0, 0, 0.2538], ["Ba", "8g", 0, 0.5, 0.0863], ["Zn", "2a", 0, 0, 0], ["In", "2b", 0, 0, 0.5]], "relaxed_in": "r²SCAN", "starting_structure": "a calculated one from the Alexandria database"}, "ground_state": {"method": "r²SCAN", "program": "dft", "energy_above_hull_meV_per_atom": 34, "magnetic_order": "ferromagnetic", "kind_of_order_is_decided_in_this_method": false}, "notes_on_the_results": {"notes": ["With 2% less and more volume (steps of 0.02 in ln V), and the shape and atoms relaxed, in the same magnetic order, the pressure changes by +0.25 and −0.23 GPa, which is a bulk modulus of 12.0 GPa. Each 1% of volume changes a by 0.29% and c by 0.41%.", "The integral of the spin density's size, which is 0.33 μB per atom, changes by −3.79% when squeezed and by +4.40% when stretched, so d ln m/d ln V is 2.05. The net moment changes by +0.049 and −0.075 μB per formula unit.", "Its elastic constants didn't settle whether the structure is mechanically stable, and these results are for it with its symmetry kept.", "The remaining notes are on the crystal's structure and ground state.", "The magnetic order is undecided, since a rougher run with opposed spins, which are slight within the atomic spheres, ended near or below parallel spins and wasn't followed up."]}, "run_times": {"this_property": ["r²SCAN relaxation in a fixed cell, 7 runs (8 atoms, 243 k-points, spin-polarised): from 19 s (1 step) to 1.8 min (3 steps) on 16 vCPUs, summing to 4.6 min."]}}